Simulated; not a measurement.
{"series": "Knocking Al, kicked with any ligands of its own, off bare Al(110), along the normal, after a modification (4 in the cell, or 4.4 per nm²)", "what_changes": "the modifier, and with it the site", "about": "These values are gathered from the members' own records, and the series may have further members that aren't given here. A pair of members is compared in the methods that have both. The methods disagree on it if two put it in opposite orders, each by more than any stated margin, and it's otherwise too close to tell if one is within that margin. Signs are counted likewise. A percentage is null where the mean size is within the margin. Agreement between methods doesn't show that they're right.", "quantities": [{"quantity": "the least kick that takes it off, in eV", "methods_and_checks": ["Molecular dynamics in r²SCAN in VASP, on few k-points, with each threshold found to within 3%. Where surfaces are compared, each has one site, chosen for its few bonds to the host, and beside a foreign atom if any is. It needn't be the easiest site. A group's atoms all get the same velocity, and the threshold for a recoil of just one of them could be quite different. A sample was searched again in other functionals. Three thresholds in r²SCAN were checked against electron-beam damage. A threshold's largest part is the energy to free an atom, which was checked by 24 elements' cohesive energies, without zero-point or spin–orbit terms. In r²SCAN those are a mean of 0.36 eV (6%) off, and the differences between elements 0.51 eV (25%), of which 94% have the right sign. The three thresholds meet the marks that were set beforehand, but those differences miss theirs, of 20%, so a comparison between elemental solids is rough."], "members": [{"member": "added Br: AlBr from atom 59, with 7 bonds to Al", "r²SCAN": 3.07}, {"member": "added Cl: Al from atom 57, with 9 bonds to Al and Cl", "note": "It probably has to squeeze past another atom.", "r²SCAN": 9.89, "PBEsol": 10.8, "RPBE": 7.31}, {"member": "added F: AlF₂ from atom 62, with 2 bonds to F", "r²SCAN": 8.89}, {"member": "added O: Al from atom 56, with 5 bonds to Al and O", "note": "Al₂O leaves. Its own record lists doubts.", "r²SCAN": 10.3}]}, {"quantity": "the frozen removal energy, in eV", "methods_and_checks": ["In VASP, on few k-points. The energy to take the kicked atoms far away with every atom frozen, theirs and the slab's, as single points on the r²SCAN structure. The slab and the free atoms are each neutral, and each the lowest that a few starting spins led to. The other methods start from r²SCAN's electronic states, and only rVV10 has long-range dispersion. Nothing relaxes, so it's more than a desorption energy. It can't be measured."], "members": [{"member": "added Br: AlBr from atom 59, with 7 bonds to Al", "r²SCAN": 2.52, "r²SCAN+rVV10": 2.81, "PBEsol": 2.58, "RPBE": 1.81}, {"member": "added Cl: Al from atom 57, with 9 bonds to Al and Cl", "r²SCAN": 4.14, "r²SCAN+rVV10": 4.32, "PBEsol": 4.46, "RPBE": 3.5}, {"member": "added F: AlF₂ from atom 62, with 2 bonds to F", "r²SCAN": 4.45, "r²SCAN+rVV10": 4.6, "PBEsol": 4.21, "RPBE": 3.54}, {"member": "added O: Al from atom 56, with 5 bonds to Al and O", "note": "Its own record lists doubts.", "r²SCAN": 11.78, "r²SCAN+rVV10": 11.95, "PBEsol": 11.32, "RPBE": 9.99}], "agreement": {"margin": 0.1, "all methods": {"on_each_member's_sign": {"agree": 4, "disagree": 0}, "on_each_pair's_order": {"agree": 5, "disagree": 1}}, "r²SCAN+rVV10 against r²SCAN": {"on_each_member's_sign": {"agree": 4, "disagree": 0}, "on_each_pair's_order": {"agree": 6, "disagree": 0}, "mean_difference": 0.198, "mean_absolute_difference_as_percent_of_the_mean_size": 3.5, "mean_absolute_difference_in_changes_between_members_as_percent_of_their_mean_size": 1.5}, "PBEsol against r²SCAN": {"on_each_member's_sign": {"agree": 4, "disagree": 0}, "on_each_pair's_order": {"agree": 5, "disagree": 1}, "mean_difference": -0.08, "mean_absolute_difference_as_percent_of_the_mean_size": 4.7, "mean_absolute_difference_in_changes_between_members_as_percent_of_their_mean_size": 9.4}, "RPBE against r²SCAN": {"on_each_member's_sign": {"agree": 4, "disagree": 0}, "on_each_pair's_order": {"agree": 5, "disagree": 0, "too_close_to_tell": 1}, "mean_difference": -1.01, "mean_absolute_difference_as_percent_of_the_mean_size": 17.7, "mean_absolute_difference_in_changes_between_members_as_percent_of_their_mean_size": 13.0}}}]}